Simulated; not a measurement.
{"formula": "La2Pd4AuP3", "space_group": "P-4m2", "property": "plasma frequency and Fermi velocity", "method": {"name": "r²SCAN", "program": "The DFT code and BoltzTraP2 26.3.1", "known_error": "In our tests on 28 metals, its plasma frequencies missed the measured ones by 13% in the median and were mostly too high, most of all in the magnets Fe and FeSn, at 1.7 and 2.6 times the measured."}, "notes": ["BoltzTraP2 interpolated the bands from 680 irreducible k-points. The sums over the Fermi surface are at 300 K, without spin–orbit coupling. The plasma frequency is Drude's, unscreened. All electrons are taken to have one mean free path λ, which isn't calculated. Correlations that make electrons heavier are left out."], "structure": {"cell": {"a": 4.275, "c": 10.227}, "sites": [["La", "2g", 0, 0.5, 0.2457], ["Pd", "1a", 0, 0, 0], ["Pd", "1b", 0.5, 0.5, 0], ["Pd", "2g", 0, 0.5, 0.6477], ["Au", "1c", 0.5, 0.5, 0.5], ["P", "1d", 0, 0, 0.5], ["P", "2g", 0, 0.5, 0.8745]], "relaxed_in": "r²SCAN", "starting_structure": "a calculated one from the Alexandria database"}, "values": {"plasma_frequency_eV": 3.57, "rms_fermi_velocity_1e5_m_per_s": 4.28, "resistivity_times_mean_free_path_1e-16_ohm_m2": 18.3, "lowest_plasma_frequency_eV": 2.37, "highest_plasma_frequency_eV": 4.04, "resistivity_times_mean_free_path_along_best_axis_1e-16_ohm_m2": 15.1, "resistivity_times_mean_free_path_along_worst_axis_1e-16_ohm_m2": 32.2}, "ground_state": {"method": "r²SCAN", "program": "dft", "energy_above_hull_meV_per_atom": 133, "magnetic_order": "none"}, "notes_on_the_results": {"notes": ["The plasma frequency is 4.04 eV in the ab plane and 2.37 along c, with a root mean square of 3.57. On their own k-mesh, these sums have 0.50 states per eV and atom at the Fermi level.", "The resistivity times λ is 15.1 × 10⁻¹⁶ Ω m² in the ab plane and 32.2 along c, with a harmonic mean of 18.3."]}, "run_times": {"this_property": ["r²SCAN single point with band energies (10 atoms, 256 k-points, bands at 50 k-points): 29 s on 4 vCPUs (Intel Xeon).", "r²SCAN single point with band energies, 6 runs (10 atoms, 256 k-points): from 16 s (bands at 126 k-points) to 45 s (bands at 680 k-points) on 16 vCPUs (Intel Xeon), summing to 2.8 min.", "BoltzTraP2, band interpolation and Boltzmann transport, 4 runs (10 atoms, 6 bands): from 5 s (50 irreducible k-points) to 8 s (680 irreducible k-points) on 4 vCPUs (AMD EPYC), summing to 23 s.", "Together these used 49 vCPU-minutes."]}}